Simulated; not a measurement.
{"formula": "Cs4CaMg3F12", "space_group": "R-3m", "property": "lattice thermal conductivity", "of": {"temperature_K": 300}, "method": {"name": "the phonons' Boltzmann equation with three-phonon, four-phonon and isotope scattering, and wave-like tunnelling between branches, on forces from r²SCAN", "program": "The DFT code, phono3py 4.13 and FourPhonon 1.3, with our own scripts for the force constants", "known_error": "In our test of r²SCAN near 300 K on 44 crystals that are bonded in three dimensions, it lay typically 13% above single crystals' measured values and 50% above polycrystals', and one in ten was off by a factor of 2."}, "notes": ["The conductivity is a mean over directions, for the perfect lattice as it is at 0 K, whether or not that survives to this temperature.", "The force constants were fitted to the forces in 70 randomly displaced supercells, with Born charges found by perturbation theory with r²SCAN.", "The strongest bonds set the cubic forces' share, which says little of a loosely held atom.", "The carriers' medians are weighted by the heat that each mode carries, and that of the free path needn't be the product of the other two. These medians follow whichever modes still carry the heat, so more scattering can raise them.", "Branches are counted from the lowest at each wavevector.", "The phonons' mesh has 441 wavevectors, and a listed mode's share of the heat is that of all its equivalent wavevectors together. The modes nearest Γ also stand for the longer waves that the mesh misses, so their shares, and those of the lowest frequencies, depend on the mesh.", "Tunnelling between branches is in the conductivity, and is left out of the shares of the heat and of the medians.", "An element's sites are numbered in the order in which the structure lists them.", "Wavevectors q are in the reciprocal axes of the conventional cell.", "The remaining notes are on the crystal's structure and ground state.", "The gap of a halide in r²SCAN is typically 25 to 35% too narrow, by our tests."], "structure": {"cell": {"a": 6.236, "c": 29.892}, "sites": [["Cs", "6c", 0, 0, 0.1313], ["Cs", "6c", 0, 0, 0.2835], ["Ca", "3a", 0, 0, 0], ["Mg", "3b", 0, 0, 0.5], ["Mg", "6c", 0, 0, 0.409], ["F", "18h", 0.1383, 0.8617, 0.4565], ["F", "18h", 0.1573, 0.8427, 0.6246]], "relaxed_in": "r²SCAN", "starting_structure": "a measured one from the Crystallography Open Database"}, "values": {"conductivity_W_per_m_K": 1.9, "conductivity_by_axis_W_per_m_K": {"a": 1.6, "b": 1.6, "c": 2.4}, "isotopically_pure_conductivity_W_per_m_K": 1.9, "conductivity_in_100_nm_grains_W_per_m_K": 1.5, "conductivity_by_axis_within_one_100_nm_grain_W_per_m_K": {"a": 1.3, "b": 1.3, "c": 1.9}, "frequency_below_which_heat_is_carried_in_100_nm_grains_cm-1": {"50%": 47, "90%": 241}, "percent_of_heat_by_the_lowest_three_branches_in_100_nm_grains": 58, "lattice_thermal_diffusivity_mm2_per_s": 0.86, "isochoric_heat_capacity_MJ_per_m3_K": 2.18, "heat_carriers": {"median_free_path_nm": 24, "median_speed_km_per_s": 2.2, "median_lifetime_ps": 9.6, "percent_of_heat_capacity_that_carries_half_the_heat": 0.51}, "frequency_below_which_heat_is_carried_cm-1": {"50%": 40, "90%": 215}, "percent_of_heat_by_frequency_cm-1": {"0 to 50": 65, "50 to 100": 13, "100 to 150": 4, "150 to 200": 6, "200 to 250": 5, "250 to 300": 2, "300 to 350": 3, "over 350": 3}, "percent_of_heat_by_branch": {"1": 20, "2": 24, "3": 23, "4": 2, "5": 2, "6": 1, "7 to 60": 28}, "modes_that_carry_the_most_heat": [{"branch": 3, "at": "q = (0, 0, 1/3)", "equivalent_wavevectors": 2, "frequency_cm-1": 18, "speed_km_per_s": 4.7, "lifetime_ps": 94, "percent_of_heat": 5.6}, {"branch": 3, "at": "q = (1/7, 0, 0)", "equivalent_wavevectors": 6, "frequency_cm-1": 37, "speed_km_per_s": 3.9, "lifetime_ps": 14, "percent_of_heat": 4.9}, {"branch": 2, "at": "q = (1/7, 0, 0)", "equivalent_wavevectors": 6, "frequency_cm-1": 21, "speed_km_per_s": 2.3, "lifetime_ps": 29, "percent_of_heat": 3.7}, {"branch": 3, "at": "q = (1/7, 0, 1/3)", "equivalent_wavevectors": 6, "frequency_cm-1": 40, "speed_km_per_s": 3.8, "lifetime_ps": 13, "percent_of_heat": 3.6}, {"branch": 3, "at": "q = (0, 1/7, 1/3)", "equivalent_wavevectors": 6, "frequency_cm-1": 40, "speed_km_per_s": 3.7, "lifetime_ps": 12, "percent_of_heat": 3.5}, {"branch": 2, "at": "q = (0, 1/7, 1/3)", "equivalent_wavevectors": 6, "frequency_cm-1": 23, "speed_km_per_s": 2.4, "lifetime_ps": 28, "percent_of_heat": 3.3}, {"branch": 2, "at": "q = (1/7, 0, 1/3)", "equivalent_wavevectors": 6, "frequency_cm-1": 24, "speed_km_per_s": 2.4, "lifetime_ps": 26, "percent_of_heat": 3.0}, {"branch": 1, "at": "q = (1/7, 0, 0)", "equivalent_wavevectors": 6, "frequency_cm-1": 21, "speed_km_per_s": 2.3, "lifetime_ps": 24, "percent_of_heat": 2.9}], "heat_capacity_weighted_anharmonic_linewidth_percent_of_frequency": 3.2, "cubic_forces_at_classical_thermal_displacements_percent_of_harmonic": 21, "four_phonon_percent_of_heat_carrying_phonons_scattering": 11, "tunnelling_percent_of_conductivity": 18}, "ground_state": {"method": "r²SCAN", "program": "dft", "energy_above_hull_meV_per_atom": 0, "magnetic_order": "none"}, "notes_on_the_results": {"notes": ["The conductivity would be 11% higher without four-phonon scattering, and unchanged in the relaxation-time approximation.", "Our own correction for the longest sound waves, which phono3py's mesh samples poorly, gives 10% of the conductivity.", "The grains' walls are taken to scatter every phonon. The conductivity in grains includes 0.35 W/(m K) of tunnelling, which was calculated again with the walls' scattering added to the modes' widths. The values by axis within one grain include tunnelling.", "Tunnelling isn't calculated again for the mean values without four-phonon scattering and with one isotope of each element, but is held at 0.35 W/(m K).", "By the fitted force constants, the lowest optical mode at Γ is 63 cm⁻¹, moving the atoms mostly perpendicular to c, with 87% of its kinetic energy on Cs (55% on Cs1 and 32% on Cs2); and the lowest mode of the waves that double the cell, at q = (0, 0, 3/2), is 36 cm⁻¹, moving the atoms mostly perpendicular to c, with 60% of its kinetic energy on Cs (53% on Cs2) and 26% on F (22% on F2). Under 40 cm⁻¹ the fit can be off by tens of cm⁻¹, and can hide a weak instability. A mode can be low because its atoms are heavy, so these shares needn't show which atom is held most loosely.", "A separate calculation of its harmonic spectrum, by frozen waves, found no imaginary mode at its own wavevectors."]}, "run_times": {"this_property": ["Drawing of randomly displaced supercells: 2 s on 4 vCPUs (AMD EPYC).", "r²SCAN single point, 64 runs: from 8 s (100 atoms, 2 k-points) to 21 s (100 atoms, 6 k-points) on 16 vCPUs (AMD EPYC), summing to 13 min.", "r²SCAN single point, 10 runs: from 11 s (60 atoms, 2 k-points) to 21 s (60 atoms, 4 k-points) on 4 vCPUs (AMD EPYC), summing to 3.0 min.", "r²SCAN DFPT permittivity and Born charges with their ground state (20 atoms, 32 k-points, further k-points of its own for the field's response): 14 s on 16 vCPUs (AMD EPYC).", "phono3py and FourPhonon, phonon Boltzmann transport with three-phonon scattering and randomly sampled four-phonon processes, after a fit of force constants to given forces (20 atoms, 441 three-phonon q-points): 8.5 min on 16 vCPUs (AMD EPYC).", "Together these used 6.0 vCPU-hours."]}}